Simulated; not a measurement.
{"formula": "Sn2S3", "space_group": "Pnma", "property": "relaxed structure and ground state", "method": {"name": "BLYP", "program": "dft", "in_general": "The crystal is relaxed with density functional theory in a plane-wave PAW code, using BLYP, a GGA functional, with spin. DFT starts from a learned potential's guess (PET-MAD or PET-OMat) where that lies near the starting structure, and from the starting structure too where the guess goes far. A few collinear magnetic orders are tried wherever a moment survives, and the relaxation keeps the starting symmetry unless such an order lowers it. All this is at 0 K, for perfectly ordered crystals, without zero-point energy, spin–orbit coupling, a Hubbard U or long-range dispersion forces."}, "caution": "Some of these results are doubtful; see the notes after them.", "values": {"volume_Å3_per_atom": 39.46, "density_g_per_cm3": 2.81, "formation_energy_eV_per_atom": -0.362, "band_gap_eV": 1.24, "least_direct_gap_eV": 1.27, "magnetic_order": "none"}, "structure": {"cell": {"a": 9.874, "b": 3.875, "c": 20.623}, "sites": [["Sn", "4c", 0.0627, 0.25, 0.1186], ["Sn", "4c", 0.145, 0.25, 0.5389], ["S", "4c", 0.0251, 0.25, 0.4252], ["S", "4c", 0.1851, 0.25, 1.0027], ["S", "4c", 0.265, 0.25, 0.6518]], "relaxed_in": "BLYP", "starting_structure": "a measured one from the Crystallography Open Database", "before_relaxation": {"space_group": "Pnma", "cell": {"a": 8.878, "b": 3.751, "c": 14.02}, "sites": [["Sn", "4c", 0.0149, 0.25, 0.1694], ["Sn", "4c", 0.1649, 0.25, 0.552], ["S", "4c", 0.0195, 0.25, 0.3936], ["S", "4c", 0.1612, 0.25, 0.9952], ["S", "4c", 0.2863, 0.25, 0.7125]]}}, "measured": ["Measured at an unlisted temperature: a = 8.878 Å, b = 3.751 Å and c = 14.020 Å (Kniep et al., Acta Crystallographica B, 1982; COD 9011236). The relaxed volume is 69.0% larger. In the measured cell, the relaxed fractional coordinates put the farthest atom 0.87 Å from its measured place. One Sn atom's 4 nearest S in the measured crystal lie at a mean of 2.80 Å, and in the relaxed one the same atoms lie at a mean of 3.59 Å. Either the calculation or the measurement may be at fault, since published coordinates are often much less sure than the cell."], "notes_on_the_results": {"notes": ["Relaxed Sn₂S₃: space group Pnma, 20 atoms in the primitive cell, 39.46 Å³ per atom, 2.81 g/cm³", "Neighbours: Sn1 has 3 S (2 at 2.67 and 1 at 2.68 Å) [SnS₃ trigonal pyramid]. Sn2 has 6 S (1 at 2.61, 1 at 2.63 and 4 at 2.67 Å) [SnS₆ octahedron, angles 87 to 93°]. S1 has 3 Sn (1 at 2.63 and 2 at 2.67 Å). S2 has 3 Sn (2 at 2.67 and 1 at 2.68 Å). S3 has 3 Sn (1 at 2.61 and 2 at 2.67 Å). The shortest Sn–Sn distance is 3.81 Å.", "The strongest bonds, judged by their lengths, form chains, and the shortest contact between those is Sn–S at 4.00 Å.", "DFT ends in this structure from a learned potential's guess, which lay near the starting structure.", "Formation energy: −0.362 eV per atom, from grey Sn (space group Fd-3m) and orthorhombic S₈ (space group Fddd).", "Magnetism: no moments survive from a start with parallel spins.", "Band gap (BLYP): 1.24 eV, indirect, from a point near k = (0.37, 0.09, 0) to the zone-boundary point k = (0.5, 0, 0). At their nearest, the two edges' k-points lie 0.17 Å⁻¹ apart. The least direct gap is 1.27 eV, at a point near k = (0.41, 0, 0). Here k is in the reciprocal axes of the conventional cell."], "on_the_method": {"caveats": ["Its layers, chains or molecules are all but unbound in this functional, so its volume probably depends on where the relaxation stopped."]}}, "run_times": {"this_calculation": ["BLYP single point (20 atoms, 20 k-points, spin-polarised): 11 s on 4 vCPUs (AMD EPYC).", "BLYP relaxation, 3 runs (20 atoms): from 7 s (24 k-points, 2 steps) to 57 s (42 k-points, 26 steps) on 16 vCPUs, summing to 85 s.", "BLYP single point with band energies, 2 runs (20 atoms, 12 k-points): 7 s (bands at 24 k-points) and 11 s (bands at 47 k-points) on 16 vCPUs (AMD EPYC).", "BLYP single point with band energies, 2 runs (20 atoms, 12 k-points): 17 s (bands at 10 k-points) and 21 s (bands at 14 k-points) on 4 vCPUs (Intel Xeon).", "Together these used 31 vCPU-minutes."]}}